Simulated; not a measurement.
{"formula": "Ba2TiPoO6", "space_group": "Fm-3m", "property": "Bader charges", "method": {"name": "r²SCAN, with Bader's analysis of the density", "program": "our DFT code", "known_error": "In our tests on over 100 crystals, our DFT code's and VASP's mean charges of an element differed by 0.01 e in the median, and by about 0.3 e at most, in perchlorates, where our DFT code's match a calculation with all the electrons."}, "notes": ["A Bader charge is not an oxidation state: in a salt it's usually smaller, and in an alloy it also counts how the atoms share the space.", "Our own script averages the atoms' charges, and gives any maximum of the density on a bond between two like atoms of a non-metal or metalloid to those atoms.", "The values leave out spin–orbit coupling.", "The remaining notes are on the crystal's structure and ground state.", "Nearly all the compounds of Po from which the hull is built are copies of like elements' compounds, so a missing competing phase is likelier than usual.", "Without spin–orbit coupling, the gap in r²SCAN of a compound of Pb, Bi or Po can be far wider than the real one, as it is in PbTe and Bi₂Te₃.", "With spin–orbit coupling a gap in r²SCAN is usually too narrow, so it needn't be nearer the real one than the gap without."], "values": {"mean_charges_e": {"Ba": 1.59, "Ti": 2.33, "Po": 2.39, "O": -1.32}, "mean_basin_volumes_Å3": {"Ba": 22.6, "Ti": 6.9, "Po": 14.5, "O": 13.5}}, "structure": {"cell": {"a": 8.392}, "sites": [["Ba", "8c", 0.25, 0.25, 0.25], ["Ti", "4a", 0, 0, 0], ["Po", "4b", 0.5, 0.5, 0.5], ["O", "24e", 0.2352, 0, 0]], "relaxed_in": "r²SCAN", "starting_structure": "a guess, made by putting other elements into another crystal's structure, with its cell estimated from like compounds, by learned potentials and a fit to DFT's volumes"}, "ground_state": {"method": "r²SCAN", "program": "our DFT code", "energy_above_hull_meV_per_atom": 18, "magnetic_order": "none"}, "run_times": {"this_property": ["Our DFT code, r²SCAN single point with Bader charges (10 atoms, 7×7×7 k-mesh): 15 s on 4 vCPUs (Intel Xeon)."]}}